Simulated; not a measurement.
{"formula": "Ge3Te4", "space_group": "C2/m", "property": "plasma frequency and Fermi velocity", "method": {"name": "r²SCAN+rVV10", "program": "The DFT code and BoltzTraP2 26.3.1", "known_error": "In our tests on 28 metals, its plasma frequencies missed the measured ones by 13% in the median and were mostly too high, most of all in the magnets Fe and FeSn, at 1.7 and 2.6 times the measured."}, "notes": ["BoltzTraP2 interpolated the bands from 296 irreducible k-points. The sums over the Fermi surface are at 300 K, without spin–orbit coupling. The plasma frequency is Drude's, unscreened. All electrons are taken to have one mean free path λ, which isn't calculated. Correlations that make electrons heavier are left out."], "caution": "The crystal's structure or ground state is in some doubt; see the notes after the results.", "values": {"plasma_frequency_eV": 3.41, "rms_fermi_velocity_1e5_m_per_s": 6.0, "resistivity_times_mean_free_path_1e-16_ohm_m2": 26.4, "lowest_plasma_frequency_eV": 3.26, "highest_plasma_frequency_eV": 3.61, "resistivity_times_mean_free_path_along_best_axis_1e-16_ohm_m2": 23.7, "resistivity_times_mean_free_path_along_worst_axis_1e-16_ohm_m2": 29.1}, "structure": {"cell": {"a": 15.542, "b": 3.969, "c": 7.055, "beta": 117.31}, "sites": [["Ge", "2a", 0, 0, 0], ["Ge", "4i", 0.2523, 0, 0.2259], ["Te", "4i", 0.1224, 0, 0.7858], ["Te", "4i", 0.3742, 0, 0.7051]], "relaxed_in": "r²SCAN+rVV10", "starting_structure": "a calculated one from the Alexandria database"}, "ground_state": {"method": "r²SCAN+rVV10", "program": "dft", "energy_above_hull_meV_per_atom": 65, "magnetic_order": "none"}, "notes_on_the_results": {"notes": ["The plasma frequency is 3.61 eV along a, 3.36 along b and 3.26 normal to the ab plane, with a root mean square of 3.41. On their own k-mesh, these sums have 0.34 states per eV and atom at the Fermi level.", "The resistivity times λ is 23.7 × 10⁻¹⁶ Ω m² along a, 27.0 along b and 29.1 normal to the ab plane, with a harmonic mean of 26.4.", "The remaining notes are on the crystal's structure and ground state.", "Another structure of this formula, one from Alexandria in space group R-3m, whose strongest bonds, judged by their lengths, form layers, lies 36 meV per atom below the crystal."]}, "run_times": {"this_property": ["r²SCAN+rVV10 single point with band energies, 3 runs (7 atoms, 240 k-points): from 10 s (bands at 296 k-points) to 17 s (bands at 320 k-points) on 16 vCPUs (AMD EPYC), summing to 38 s.", "BoltzTraP2, band interpolation and Boltzmann transport, 2 runs (7 atoms, 3 bands): 5 s (112 irreducible k-points) and 5 s (296 irreducible k-points) on 4 vCPUs (AMD EPYC).", "Together these used 11 vCPU-minutes."]}}